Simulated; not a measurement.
{"formula": "Ca3AsN", "space_group": "Pnma", "property": "electronic permittivity and Born charges", "method": {"name": "HSE06 perturbation theory, with the ions held, on the structure from r²SCAN", "program": "dft", "known_error": "In our tests of HSE06 on 19 crystals without moments, the electronic permittivity was typically 2% from the measured one, and at worst 35% too low."}, "notes": ["Those differ slightly, which adds to the error of any difference between the runs, and can by itself fail a check.", "The indices and the reflectance, at normal incidence, hold well below the gap and above the vibrations, and the polarisability is by Clausius and Mossotti's relation. A single permittivity is a mean over directions, and the single index and the reflectance follow from the mean electronic permittivity. The principal indices are listed lowest first, and the birefringence is their spread.", "Tensors have x along a and y in the plane of a and b, and a Born tensor is that of the atom at its site's listed position, with a row for each direction of the field. An element's sites are numbered in the structure's order.", "The structure's stability wasn't tested in HSE06.", "The remaining notes are on the crystal's structure and ground state.", "The gap in r²SCAN is typically 20 to 30% too narrow, by our tests."], "caution": "Some of these results are doubtful; see the notes after them.", "structure": {"cell": {"a": 6.699, "b": 9.502, "c": 6.701}, "sites": [["Ca", "4c", 0.0062, 0.25, 0.0396], ["Ca", "8d", 0.2186, 0.0204, 0.7186], ["As", "4c", 0.4834, 0.25, -0.0019], ["N", "4a", 0, 0, 0]], "relaxed_in": "r²SCAN", "starting_structure": "a measured one from the Crystallography Open Database"}, "values": {"electronic_permittivity": 7.06, "refractive_index": 2.66, "principal_refractive_indices": [2.653, 2.659, 2.661], "birefringence": 0.008, "reflectance_below_the_gap": 0.205, "electronic_polarisability_Å3_per_formula_unit": 17.0, "electronic_permittivity_tensor": [[7.07, 0, 0], [0, 7.08, 0], [0, 0, 7.04]], "born_charges_e": [{"site": "Ca1", "mean": 2.33, "tensor": [[2.36, 0, -0.07], [0, 2.29, 0], [0.02, 0, 2.33]]}, {"site": "Ca2", "mean": 2.31, "tensor": [[2.28, 0.02, 0.05], [-0.01, 2.37, 0.09], [0.05, 0.08, 2.29]]}, {"site": "As", "mean": -3.06, "tensor": [[-3.04, 0, 0.04], [0, -3.1, 0], [0.05, 0, -3.04]]}, {"site": "N", "mean": -3.89, "tensor": [[-3.89, -0.07, 0.25], [-0.1, -3.92, -0.14], [-0.27, 0.17, -3.87]]}]}, "ground_state": {"method": "r²SCAN", "program": "dft", "energy_above_hull_meV_per_atom": 0, "magnetic_order": "none"}, "notes_on_the_results": {"notes": ["The field's k-mesh was a little too coarse. So HSE06's response is corrected by two thirds of the change that r²SCAN shows from that mesh to a converged one, since HSE06's electronic permittivity changed by about that share in our tests. Uncorrected, the mean electronic permittivity is 6.93.", "Where the gap without exact exchange is narrow or closed, as it is here, HSE06's electronic permittivity can be far off."]}, "run_times": {"this_property": ["HSE06 single point (20 atoms, 24 k-points): 25 s on 16 vCPUs (AMD EPYC).", "HSE06 DFPT permittivity and Born charges with their ground state (20 atoms, 24 k-points): 29 min on 32 vCPUs (AMD EPYC).", "r²SCAN DFPT permittivity and Born charges with their ground state (20 atoms, 24 k-points): 2.1 min on 16 vCPUs (AMD EPYC).", "r²SCAN DFPT permittivity and Born charges with their ground state (20 atoms, 72 k-points, further k-points of its own for the field's response): 90 s on 16 vCPUs (AMD EPYC).", "Together these used 16 vCPU-hours."]}}